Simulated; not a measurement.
{"step": "NO* → N* + O*", "face": "Cu(111)", "about": "Part of a network of reactions for the thermal atomic layer deposition of Cu on itself. The slab was cut from the crystal at rev-vdW-DF2's lattice (a = 3.608 Å), and is 6.2 Å thick, with its lowest 50% of atoms held. In rev-vdW-DF2's tests of this slab with Cl, CO and an adatom, a finer k-mesh than the energies' moved an energy of adsorption by up to 0.02 eV (1.4%), a wider cell (where the site was the same) by 0.03 eV (2.2%), and more held layers by 0.04 eV (3.0%), where the percentages are of those energies' mean size.", "method": "Plane-wave PAW DFT in our DFT code. rev-vdW-DF2 made the structures and vibrations, from starts that learned potentials proposed, and r²SCAN+rVV10, optB88-vdW and RPBE are single points on those structures. optB88-vdW is close kin to rev-vdW-DF2, so their agreement shows little, and RPBE has no dispersion, so it binds large fragments too weakly. A star marks what is adsorbed. Each fragment is alone in its cell on a clean face, where a film that grows is crowded and rough. Energies are electronic, with no zero-point energy unless they say so. The slab is Cu64, with its lowest 32 atoms held, in a cell of 0.90 nm² by 22.5 Å, with a dipole correction. Its k-mesh is 2×2 shifted for structures and 4×4 shifted for energies, which are extrapolated from a Gaussian smearing of 0.2 eV. Each energy had a search for lower electronic states. rev-vdW-DF2's also tested for a magnet, and the other methods have spin only where it found one. Wavenumbers are with the slab held still, so by the reduced mass the stretch of a bond to one of its atoms is too low, by up to about half where that atom is much the lighter. Reactants and products are each at their lowest found, and apart, from runs that aren't among those timed here. Atoms count as bonded within 1.22 times the sum of their covalent radii plus 0.1 Å, and hollows of different stacking aren't told apart.", "search": "The learned potential PET-MAD began 18 scans and 40 guesses with the bonds half made, and refined the lowest, which it also tried at 24 other places. Another learned potential climbed from 32 copies of the lowest tops. DFT tried 3 of the lowest paths, and a lower one may exist. Moves between sites and conformers are taken to be faster than the step. One calculator jumped between all these structures, which is the likely cause of any warning on its trajectory's energy.", "known_errors": ["Against 15 barriers of small molecules on Ru, Rh, Ir and NiAl, derived from measurements (three are those of functionals that match molecular beams, one of them RPBE), the mean absolute error was 0.41 eV (46% of the mean size) in rev-vdW-DF2, 0.50 (55%) in r²SCAN+rVV10, 0.35 (39%) in optB88-vdW and 0.16 (18%) in RPBE. On average rev-vdW-DF2 put the 7 from the gas 0.56 eV (77%) too low, the 5 splittings on the surface 0.29 eV (31%) too low and the 3 recombinations 0.28 eV (22%) too high. In rev-vdW-DF2, 29 differences between them of over 0.2 eV (0.87 on average) were 58% off, and 86% had the right sign. So rev-vdW-DF2 missed our pass mark (0.2 eV and 25%, with differences under 50% off and 85% right in sign). RPBE met it. Trends between faces are barely tested. No measured case had a halogen, a precursor or a large ligand, or was on Mo or a silicide.", "A random 162 steps were searched again on PET-MAD alone, about three times as hard and from another seed. In rev-vdW-DF2 its top was over 0.1 eV lower (about 14% of a typical barrier) in 24, and that much higher in 11. Only 10 of the lower ones were converged saddles that lead to the products, and those were at most 0.5 eV lower.", "As a test of the program alone, VASP made r²SCAN+rVV10 single points on the same structures for 1099 steps of smaller fragments without spin. Its barriers differed from our DFT code's by a mean 0.004 eV (0.6% of their mean size), and by at most 0.03."], "outcome": "The top is a saddle that was converged on DFT's forces, with a negative curvature along its mode. DFT relaxations from its two sides gave the structures before and after it. Those could stop at 0.05 eV/Å, so either may be a shelf and no true minimum.", "top_above_the_reactants_eV": {"rev-vdW-DF2": 1.55, "r²SCAN+rVV10": 1.38, "optB88-vdW": 1.51, "RPBE": 1.83, "range": "0.45 eV, 29% of their mean size (0.17 eV without RPBE)"}, "reaction_energy_eV": {"rev-vdW-DF2": -0.16, "r²SCAN+rVV10": -0.57, "optB88-vdW": -0.2, "RPBE": 0.19, "range": "0.76 eV, 271% of their mean size (0.41 eV without RPBE)", "signs": "differ, but only by RPBE's"}, "rates": {"about": "By transition-state theory, at kT/h over the highest in free energy of the top and the two sides, with no tunnelling, diffusion or count of equivalent paths. Where two fragments meet, a constant is per site, and is to be multiplied by both coverages. The adsorbate's atoms vibrate harmonically on a rigid slab, with imaginary modes and those under 50 cm⁻¹ raised to that, which understates the entropy of what is loosely bound.", "°C": [200, 300, 400], "forward": {"rev-vdW-DF2_zero_point_change_to_the_top_eV": -0.05, "rev-vdW-DF2_prefactor_over_the_top_at_300_°C_per_s": "1.8e+12", "log10_rate_constant_per_s": {"rev-vdW-DF2": [-3.8, -1.0, 1.0], "r²SCAN+rVV10": [-1.9, 0.6, 2.3], "optB88-vdW": [-3.3, -0.6, 1.3], "RPBE": [-6.8, -3.5, -1.1], "range": [4.9, 4.1, 3.4], "range_without_RPBE": [1.9, 1.6, 1.3]}}, "backward": {"rev-vdW-DF2_zero_point_change_to_the_top_eV": -0.05, "rev-vdW-DF2_prefactor_over_the_top_at_300_°C_per_s": "1.6e+13", "log10_rate_constant_per_s": {"rev-vdW-DF2": [-4.6, -1.5, 0.8], "r²SCAN+rVV10": [-7.1, -3.5, -1.0], "optB88-vdW": [-4.6, -1.4, 0.8], "RPBE": [-3.9, -0.8, 1.3], "range": [3.2, 2.7, 2.3], "range_without_RPBE": [2.5, 2.1, 1.8]}}}, "in_rev-vdW-DF2": {"apart": {"NO*": "N to 3 Cu", "N*": "N to 3 Cu", "O*": "O to 3 Cu"}, "along_the_path": {"before": {"eV_against_the_top_on_the_structures_mesh": -1.61, "parting_N1–O2_Å": 1.21, "bonded": "N to 3 Cu"}, "top": {"eV_against_the_top_on_the_structures_mesh": 0.0, "parting_N1–O2_Å": 1.84, "bonded": "N to 3 Cu; O to 2 Cu"}, "after": {"eV_against_the_top_on_the_structures_mesh": -1.55, "parting_N1–O2_Å": 3.9, "bonded": "N to 3 Cu; O to 3 Cu"}}, "at_the_top": {"bonds_to_the_slab_Å": {"N1–Cu(s)": [1.85, 1.91, 1.98], "O2–Cu(s)": [1.93, 1.93]}, "bader_charge_e": -1.34, "bader_charges_e": {"N1": -0.63, "O2": -0.71}, "work_function_eV": {"clean": 5.02, "with_it": 5.43}, "d_band_centre_of_the_bonded_atoms_when_clean_eV": -2.44, "largest_move_of_a_slab_atom_Å": 0.21, "wavenumbers_cm-1": "428i 190 338 386 439 466", "structure_Å": "N1 0.00 0.00 1.14; O2 -0.89 1.59 1.35; Cu(s) -0.05 -1.71 0.14; Cu(s) -1.48 0.36 -0.02; Cu(s) 1.38 0.53 0.03; Cu(s) 0.04 2.74 0.11"}}, "run_times": ["a search for a fragment's poses with the learned potential PET-MAD (66 atoms): 154 s on 16 vCPUs (Intel Xeon).", "a search for a step's saddles with the learned potential PET-MAD (66 atoms): 346 s on 16 vCPUs (AMD EPYC).", "rev-vdW-DF2 search for a saddle and its ends in our DFT code, with the learned potential PET-MAD choosing the steps (66 atoms): 2,092 s on 16 vCPUs (Intel Xeon).", "rev-vdW-DF2 relaxation of a slab in our DFT code (64 atoms): 33 s on 16 vCPUs (AMD EPYC).", "rev-vdW-DF2 single point on a slab in our DFT code, with a search for lower electronic states, 3 runs (64 to 66 atoms): 61 to 339 s each on 16 vCPUs (AMD EPYC, Intel Xeon).", "r²SCAN+rVV10 single point on a slab in our DFT code, with a search for lower electronic states, 2 runs (64 to 66 atoms): 156 to 441 s each on 16 vCPUs (AMD EPYC).", "optB88-vdW single point on a slab in our DFT code, with a search for lower electronic states, 2 runs (64 to 66 atoms): 51 to 187 s each on 16 vCPUs (AMD EPYC, Intel Xeon).", "RPBE single point on a slab in our DFT code, with a search for lower electronic states, 2 runs (64 to 66 atoms): 40 to 42 s each on 16 vCPUs (AMD EPYC).", "searches for saddles and their ends with a learned potential, and not DFT (66 atoms): 12 s on one shared H100.", "rev-vdW-DF2 force constants of an adsorbate by finite differences in our DFT code (66 atoms): 165 s on 16 vCPUs (AMD EPYC)."]}